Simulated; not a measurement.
{"formula": "KBiTe2", "space_group": "R-3m", "property": "refractive index and optical absorption", "method": {"name": "r²SCAN with spin–orbit coupling, by independent particles, with the shift that would give HSE06's gap without the coupling, and without excitons, local fields or phonons", "program": "dft", "known_error": "In our tests it missed 15 measured gaps of compounds of Tl, Pb or Bi by 0.4 eV on average, mostly too low, and eight refractive indices were 4% too high."}, "notes": ["Each transition is smeared by 0.1 eV, which limits how well an onset is placed.", "The remaining notes are on the crystal's structure and ground state.", "Without spin–orbit coupling, the gap in r²SCAN+rVV10 of a compound of Pb, Bi or Po can be far wider than the real one, as it is in PbTe and Bi₂Te₃.", "With spin–orbit coupling a gap in r²SCAN+rVV10 is usually too narrow, so it needn't be nearer the real one than the gap without."], "caution": "Some of these results are doubtful; see the notes after them.", "structure": {"cell": {"a": 4.53, "c": 24.556}, "sites": [["K", "3a", 0, 0, 0], ["Bi", "3b", 0, 0, 0.5], ["Te", "6c", 0, 0, 0.2385]], "relaxed_in": "r²SCAN+rVV10", "starting_structure": "a calculated one, made by putting other elements into a structure from the Materials Project or the Crystallography Open Database and relaxing it with the learned potential PET-OMat"}, "values": {"refractive_index_at_long_wavelengths": 3.64, "electronic_permittivity": 13.3, "refractive_index_at_589_nm": 3.94, "refractive_index_at_589_nm_by_polarisation": {"across c": 4.0, "along c": 3.88}, "birefringence_at_long_wavelengths": 0.691, "birefringence_at_589_nm": 0.126, "abbe_number": null, "onset_of_direct_absorption_at_1_per_μm_eV": 1.03, "onset_above_band_gap_eV": 0.15, "onset_of_direct_absorption_at_10_per_μm_eV": 1.29, "direct_absorption_at_589_nm_per_μm": 27, "efficiency_of_an_ideal_solar_cell_0.5_μm_thick_by_direct_absorption_percent": 25.7}, "ground_state": {"method": "r²SCAN+rVV10", "program": "dft", "energy_above_hull_meV_per_atom": 0, "magnetic_order": "none"}, "notes_on_the_results": {"notes": ["Every transition is moved up by 0.21 eV, which without the coupling would make the least direct gap 1.89 eV, as in HSE06. The coupling narrows r²SCAN's least direct gap by 0.89 eV, to 0.80 eV, which the shift makes 1.00 eV. It narrows r²SCAN's band gap by 0.76 eV, and the same change turns the 1.65 eV in HSE06 into 0.89 eV.", "Some polarisation reaches 1 per μm at 1.01 eV, and at 1.34 eV all of them do, a spread of 0.33 eV. By axis, it is first reached at 1.01 eV across c and 1.34 eV along c.", "Up to 8 eV, the mean ε₂, smoothed by 0.1 eV, has peaks of 20 at 2.8 eV and 14 at 4.0 eV.", "Light of 589 nm lies above the direct gap, so the index there is the real part of a complex one, which we haven't tested and which can change fast with the wavelength. The mean index rises by 0.2879 from 656 to 486 nm, for an Abbe number of 10.2, which doesn't count, since the crystal absorbs at or near those wavelengths.", "Sunlight (AM1.5G) offers 52.1 mA/cm² above the band gap of 0.89 eV, of which a film 500 nm thick on a mirror, with no reflection at its front, absorbs 46.7 by direct transitions. With only the radiative loss of a perfect absorber with that gap, a film's efficiency would be 25.7%.", "Without the coupling, by the same functional and shift, absorption would reach 1 per μm at 1.89 eV, which is 0.24 eV above its band gap of 1.65 eV; the spread between polarisations would be 0.15 eV; at 589 nm the absorption would be 7.7 per μm and the index 4.69; a film's efficiency would be 20.7%."]}, "run_times": {"this_property": ["r²SCAN single point, 2 runs (4 atoms): 4 s (64 k-points) and 7 s (256 k-points) on 4 vCPUs.", "r²SCAN single point with band energies, 3 runs (4 atoms, 64 k-points): from 6 s (bands at 19 k-points) to 7 s (bands at 38 k-points) on 4 vCPUs (AMD EPYC), summing to 20 s.", "HSE06 single point with band energies (4 atoms, 108 k-points, bands at 4 k-points): 17 s on 16 vCPUs (AMD EPYC).", "r²SCAN+SOC single point with band energies (4 atoms, 64 k-points, with a search for the band edges over many further k-points): 7 s on 16 vCPUs (AMD EPYC).", "r²SCAN+SOC single point with independent-particle optics (4 atoms, 256 k-points, 16,384-point k-mesh for the optics, 108 bands): 5.2 min on 16 vCPUs (AMD EPYC).", "r²SCAN single point with independent-particle optics (4 atoms, 256 k-points, 16,384-point k-mesh for the optics, 54 bands): 40 s on 16 vCPUs (AMD EPYC).", "r²SCAN single point with independent-particle optics (4 atoms, 108 k-points, 54 bands, k·p interpolation between the k-points): 22 s on 4 vCPUs (Intel Xeon).", "Together these used 1.7 vCPU-hours."]}}